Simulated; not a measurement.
{"formula": "La9InSn2", "space_group": "P4/mmm", "property": "Bader charges", "method": {"name": "r²SCAN, with Bader's analysis of the density", "program": "our DFT code", "known_error": "In our tests on over 100 crystals, our DFT code's and VASP's mean charges of an element differed by 0.01 e in the median, and by about 0.3 e at most, in perchlorates, where our DFT code's match a calculation with all the electrons."}, "notes": ["A Bader charge is not an oxidation state: in a salt it's usually smaller, and in an alloy it also counts how the atoms share the space.", "Our own script averages the atoms' charges, and gives any maximum of the density on a bond between two like atoms of a non-metal or metalloid to those atoms.", "Electrons between the atoms, as in an electride, count as an atom's unless the density has a maximum there.", "The values leave out spin–orbit coupling."], "caution": "The crystal's structure or ground state is in some doubt; see the notes after the results.", "structure": {"cell": {"a": 5.066, "c": 15.148}, "sites": [["La", "1a", 0, 0, 0], ["La", "2e", 0, 0.5, 0.5], ["La", "2g", 0, 0, 0.3341], ["La", "4i", 0, 0.5, 0.1686], ["In", "1c", 0.5, 0.5, 0], ["Sn", "2h", 0.5, 0.5, 0.3335]], "relaxed_in": "r²SCAN", "starting_structure": "a calculated one from the Alexandria database"}, "values": {"mean_charges_e": {"La": 0.61, "In": -1.76, "Sn": -1.85}, "mean_basin_volumes_Å3": {"La": 29.3, "In": 41.2, "Sn": 41.8}}, "ground_state": {"method": "r²SCAN", "program": "our DFT code", "energy_above_hull_meV_per_atom": 0, "magnetic_order": "ferromagnetic", "kind_of_order_is_decided_in_this_method": false}, "notes_on_the_results": {"notes": ["The remaining notes are on the crystal's structure and ground state.", "The magnetic order is undecided, since the lowest states are too close to rank with confidence. DFT often gives a metal weak moments that the real one lacks, so this one's may not be real."]}, "run_times": {"this_property": ["Our DFT code, r²SCAN single point with Bader charges (12 atoms, 256 k-points, spin-polarised): 57 s on 16 vCPUs (AMD EPYC)."]}}